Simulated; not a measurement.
{"formula": "RbLiHfS3", "space_group": "Cmcm", "property": "point defect", "of": {"defect": "interstitial S"}, "method": {"name": "HSE06 supercell at one k-point, with the atoms held where r²SCAN left them after a search in PBEsol, and corrected for its size", "program": "VASP 6.6.1, with our DFT code for the band gap and the permittivities, and pydefect 0.10.1 for the correction"}, "notes": ["Charges from +2 to −2 were calculated, in a supercell of 60 atoms whose images lie 10.0 Å apart. There, at one mean-value k-point, away from Γ, VASP relaxed 16 defect structures with PBEsol, and then, with r²SCAN, the best at each charge that the defect held. A relaxation stops, often at its first step in the second functional, once it is predicted to gain under 4 meV more in the first or 8 meV in the second, and that gain is counted. One that runs out of steps may have up to 50 meV left. The size correction (after Kumagai and Oba) uses a static permittivity of 7 to 42 by axis.", "Each charge's spin was chosen at a k-point that splits degenerate levels, and in PBEsol unless another came close there, so a higher one may be the true one. Only its likeliest places were calculated, so a lower one may have been missed. Only the nearest neighbours are listed, so longer bonds may be left out.", "The remaining notes are on the crystal's structure and ground state.", "The gap in r²SCAN is typically 20 to 30% too narrow, by our tests."], "caution": "Some of these results are doubtful; see the notes after them.", "values": {"host_band_gap_eV": 2.51, "stable_charges": null, "transition_levels": [{"charges": "+2/+1", "above_valence_band_eV": 0.17, "below_conduction_band_eV": 2.34}, {"charges": "+1/0", "above_valence_band_eV": null, "below_conduction_band_eV": null}, {"charges": "0/-1", "above_valence_band_eV": null, "below_conduction_band_eV": null}, {"charges": "-1/-2", "above_valence_band_eV": 2.45, "below_conduction_band_eV": 0.06}]}, "structure": {"cell": {"a": 3.789, "b": 14.504, "c": 9.967}, "sites": [["Rb", "4c", 0, 0.2624, 0.25], ["Li", "4c", 0, 0.5432, 0.25], ["Hf", "4a", 0, 0, 0], ["S", "4c", 0, 0.9517, 0.25], ["S", "8f", 0, 0.3837, 0.5433]], "relaxed_in": "r²SCAN", "starting_structure": "a calculated one, made by putting other elements into a structure from the Materials Project or the Crystallography Open Database and relaxing it with the learned potential PET-OMat"}, "ground_state": {"method": "r²SCAN", "program": "our DFT code", "energy_above_hull_meV_per_atom": 6, "magnetic_order": "none"}, "notes_on_the_results": {"notes": ["VASP then ran HSE06 on five of the defect's structures and on the perfect cell, with the atoms held. Those are the states that were stable in r²SCAN or might become so, and the hybrid hasn't tested any other charge. The valence-band top is the perfect cell's highest level, moved by r²SCAN's step from its k-point to the true top, and the gap of 2.5 eV is HSE06's by our DFT code. These values leave out spin–orbit coupling, which narrows the ground state's gap by 0.02 eV.", "The study in r²SCAN has these doubts. At a charge of 0 the search missed a lower structure, that of the next charge, so its energy and levels aren't settled. That charge may be the lowest in mid-gap, so the energy there isn't settled. The hybrid ran only on its structures, so a level beside a charge of 0 isn't settled here either.", "As the Fermi level rises through the gap, the defect's charge seems to go from +2 to +1, then 0, then −1, then −2. (+2/+1) lies 0.17 eV above the valence-band top and 2.34 eV below the conduction-band bottom. (+1/0) isn't settled, and came out 1.05 eV above the valence-band top and 1.46 eV below the conduction-band bottom. (0/−1) isn't settled, and came out 2.42 eV above the valence-band top and 0.09 eV below the conduction-band bottom. (−1/−2) lies 2.45 eV above the valence-band top and 0.06 eV below the conduction-band bottom.", "Counting from the valence-band top, the study from r²SCAN's energies, in the same gap, has (+2/+1) at 0.05 eV; (+1/0) at 1.16 eV; (0/−1) at 2.28 eV; (−1/−2) at 2.45 eV. Not all of that study's levels are settled.", "At a charge of −2, it has 1 Hf at 2.36 Å, 2 S at 2.82 Å and 3 Rb at 3.08 to 3.14 Å. At a charge of −1, with one unpaired electron and 51% of the atoms' spin on one S, it has 1 Hf at 2.40 Å, 2 S at 2.56 to 2.58 Å and 3 Rb at 3.09 to 3.29 Å. At a charge of 0, it has 1 S at 2.04 Å, and one S atom has moved 1.1 Å away from it. At a charge of +1, with one unpaired electron and 71% of the atoms' spin on two S, it has 1 S at 2.01 Å, and one S atom has moved 1.1 Å away from it. At a charge of +2, it has 2 S at 2.11 to 2.15 Å, and one S atom has moved 0.8 Å towards it.", "That near the valence-band top, and at so high a charge, (+2/+1) may not lie in the gap at all, given the error of the correction for the cell's size. That near the conduction-band bottom, and at so high a charge, (−1/−2) may not lie in the gap at all, given the error of the correction for the cell's size. Not every starting structure settled in the search for a distortion that traps a hole at a charge of −2, so a lower state at a charge of −1 may have been missed.", "HSE06 often makes so wide a gap too narrow, by a few tenths of an eV or, in the widest, by over 2 eV, so levels may lie further from one edge or both than is given, and one just inside the true gap may be missed.", "Another form of this crystal is 2 meV per atom lower, so this one may be unstable to a distortion that this supercell can't hold."], "on_the_method": {"known_error": "This sort of defect wasn't checked systematically, but donors' levels deeper than 0.1 eV were 0.3 eV from measured ones on average, and anion vacancies' 0.5 eV."}}, "run_times": {"this_property": ["Our DFT code, r²SCAN single point (12 atoms, 48 k-points): 9 s on 4 vCPUs (AMD EPYC).", "Our DFT code, HSE06 single point with band energies (12 atoms, 48 k-points, bands at 3 k-points): 77 s on 16 vCPUs (AMD EPYC).", "Our DFT code, r²SCAN single point with band energies (12 atoms, 80 k-points, bands at 4 k-points): 11 s on 4 vCPUs (AMD EPYC).", "Our DFT code, r²SCAN DFPT Γ-point phonons, permittivity and Born charges with their ground state (12 atoms, 81 k-points, 375-point k-mesh for the density and further k-points of its own for the field's response): 87 s on 16 vCPUs (AMD EPYC).", "pydefect, finite-size charge corrections, 28 runs: 2 to 5 s each on 4 vCPUs (Intel Xeon), summing to 71 s.", "Its runs, timed or not, include those on the perfect crystal, and the semilocal search for the defect's structures."]}}